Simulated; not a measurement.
{"formula": "Hg3CdTe4", "space_group": "Pmn2_1", "property": "surface energy and work function", "of": {"face": "(1 0 0)", "terminations": ["HgCdTe2, with Hg2Te2 at 2.30 Å beneath it as cut", "Hg2Te2, with HgCdTe2 at 2.30 Å beneath it as cut"]}, "method": {"name": "r²SCAN+rVV10 on a slab", "program": "dft", "known_error": "In our r²SCAN tests, work functions were 0.2 eV too low on average and up to 0.7 (37 faces of 16 crystals), and five elements' mean surface energies within 21% of measurement; compounds' are untested."}, "notes": ["The surface stress is rough: in our test on one face of a metal, it went from 0.8 to 1.9 N/m with the mesh and the thickness.", "The cut breaks 5.0 Hg–Te (2.83 Å) and 1.7 Cd–Te (2.82 Å) bonds per nm², for the two new faces together.", "The slab's two sides differ, so its energy and stress are their means, and any pair of numbers is in the order of the terminations.", "The slab is bare and stoichiometric. A learned potential (PET-OMat) chose its cut and starting positions, from which r²SCAN+rVV10 relaxed it, with its middle held. A reconstruction may have been missed, and no other thickness was tried.", "The values leave out spin–orbit coupling."], "caution": "Some of these results are doubtful; see the notes after them.", "structure": {"cell": {"a": 9.207, "b": 7.975, "c": 7.572}, "sites": [["Hg", "2a", 0, 0.1663, 0], ["Hg", "4b", 0.25, 0.3329, 0.4989], ["Cd", "2a", 0, 0.8333, 0.5008], ["Te", "2a", 0, 0.1663, 0.626], ["Te", "2a", 0, 0.8331, 0.1271], ["Te", "4b", 0.2499, 0.6665, 0.6253]], "relaxed_in": "r²SCAN+rVV10", "starting_structure": "a calculated one from the Alexandria database", "slab": {"atoms": 32, "thickness_A": 18.4, "surface_cell": {"a": 7.57, "b": 7.97, "gamma": 90.0}}}, "values": {"mean_surface_energy_J_per_m2": 0.25, "work_function_eV": null, "mean_tensile_surface_stress_averaged_over_directions_N_per_m": 0.2, "outer_atoms_move_out_from_slab_middle_A": [{"Hg": -0.61, "Cd": -0.64, "Te": 0.2}, {"Te": 0.18, "Hg": -0.61}]}, "ground_state": {"method": "r²SCAN+rVV10", "program": "dft", "energy_above_hull_meV_per_atom": 10, "magnetic_order": "none"}, "notes_on_the_results": {"notes": ["The crystal has next to no gap, but the slab has one of 0.70 eV, and its Fermi level is taken at the middle of that. So its levels are unreliable, and aren't given as values.", "The atoms of so soft a crystal can stay where the learned potential left them, with forces under the limit, so the outer atoms' moves are unsure.", "The remaining notes are on the crystal's structure and ground state.", "Another structure of this formula, one from the Materials Project in space group P-43m, lies 6 meV per atom below the crystal.", "The ground state's bands, in r²SCAN+rVV10, touch or overlap only slightly, and that functional can close a real gap."]}, "run_times": {"this_property": ["The learned potential PET-OMat, first guess at the structure, which DFT may not use (16 atoms): 8 s on 4 vCPUs (AMD EPYC).", "The learned potential PET-OMat, screening and relaxations of candidate slabs, 3 runs (at most 112 atoms): from 56 s (1 face) to 4.5 min (13 faces) on 16 vCPUs (AMD EPYC), summing to 6.4 min.", "r²SCAN+rVV10 relaxation in a fixed cell, 5 runs (32 atoms, cell with vacuum): from 85 s (15 k-points, 5 steps) to 2.0 min (15 k-points, 7 steps) on 16 vCPUs (AMD EPYC), summing to 8.4 min.", "r²SCAN+rVV10 single point, 8 runs: from 75 s (32 atoms, 40 k-points, cell with vacuum) to 1.7 min (32 atoms, 56 k-points, cell with vacuum) on 16 vCPUs (AMD EPYC), summing to 12 min.", "r²SCAN+rVV10 single point with band energies, 5 runs (32 atoms, cell with vacuum): from 2.0 min (40 k-points, bands at 14 k-points) to 2.4 min (48 k-points, bands at 14 k-points) on 16 vCPUs (AMD EPYC), summing to 11 min.", "Together these used 10 vCPU-hours.", "These runs were for 5 cuts of its faces together."]}}